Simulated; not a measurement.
{"formula": "La5AgAu4", "space_group": "P4/mmm", "property": "Mössbauer parameters", "of": {"nucleus": "197Au"}, "method": {"name": "r²SCAN", "program": "dft", "known_error": "Those of linear gold(I) were 11 to 38% too small, and those of square-planar gold(III) up to 1.9 mm/s off, most of all where the measured one is near zero."}, "notes": ["Spin–orbit coupling is left out, which can move the gradients at and beside Au. In our tests it moved some heavy elements' by next to nothing, and Bi's in Bi₂Se₃ by over half.", "The line was fitted to shifts from −1.47 to +2.45 mm/s, so one outside that range may be further off."], "caution": "Some of these results are doubtful; see the notes after them.", "values": {"sites": {"Au1": {"isomer_shift_mm_per_s": null, "quadrupole_splitting_mm_per_s": 0.08, "Vzz_1e21_V_per_m2": 0.75, "asymmetry": 0, "Vzz_axis": "along c"}, "Au2": {"isomer_shift_mm_per_s": null, "quadrupole_splitting_mm_per_s": -0.26, "Vzz_1e21_V_per_m2": -2.47, "asymmetry": 0, "Vzz_axis": "along c"}}}, "structure": {"cell": {"a": 3.775, "c": 18.975}, "sites": [["La", "1a", 0, 0, 0], ["La", "2g", 0, 0, 0.1988], ["La", "2g", 0, 0, 0.3964], ["Ag", "1d", 0.5, 0.5, 0.5], ["Au", "2h", 0.5, 0.5, 0.0997], ["Au", "2h", 0.5, 0.5, 0.3006]], "relaxed_in": "r²SCAN", "starting_structure": "a calculated one from the Alexandria database"}, "ground_state": {"method": "r²SCAN", "program": "dft", "energy_above_hull_meV_per_atom": 51, "magnetic_order": "none"}, "notes_on_the_results": {"notes": ["The parameters are for atoms at rest. Velocities are for the γ ray of 77.3 keV. The splitting has the sign of eQVzz, for the ground level's tabulated quadrupole moment Q of +547 mb (Stone, IAEA, INDC(NDS)-0833, 2021). A site's number counts its element's sites in the structure's order.", "At Au1 the isomer shift comes out as +6.64 mm/s.", "At Au1, a coarser mesh of k-points changes the quadrupole splitting by 0.01 mm/s.", "At Au2 the isomer shift comes out as +6.63 mm/s.", "At Au2, a coarser mesh of k-points changes the quadrupole splitting by 0.02 mm/s.", "By Löwdin's projections in the DFT code, Au1's d orbitals hold 9.60 electrons, and dxy + dx²−y² − (dxz + dyz)/2 − dz² is 0.00, with z along the axis of Vzz; Au2's d orbitals hold 9.59 electrons, and dxy + dx²−y² − (dxz + dyz)/2 − dz² is 0.00, with z along the axis of Vzz. These counts move charge from anions to cations, so they compare only between sites with like neighbours, and to about 0.03 electron. A positive imbalance makes Vzz more positive, but uneven p orbitals, which aren't counted, often outweigh it.", "The isomer shift is against a source in Pt, from the density at the nucleus by a straight line that is fitted to the measured shifts of 12 sites. It misses those by nearly a fifth of their range, so the shift isn't given as a value."]}, "run_times": {"this_property": ["r²SCAN single point with electric field gradients (10 atoms, 1,350 k-points): 3.1 min on 4 vCPUs (Intel Xeon).", "r²SCAN single point with electric field gradients on a coarser k-mesh as a check (10 atoms, 676 k-points): 43 s on 4 vCPUs (Intel Xeon).", "r²SCAN single point (10 atoms, 324 k-points): 36 s on 4 vCPUs (AMD EPYC).", "Together these used 18 vCPU-minutes."]}}